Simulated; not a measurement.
{"material": "amorphous SiO₂/largely crystalline HfO₂ with an oxide layer of 75% Ba and 25% Ca", "family": "dipole layers between amorphous silica and largely crystalline hafnia", "design": {"dopant": "Ca", "codopant": "Ba", "share": 75}, "added_cations_1e14_per_cm2": {"Ba": 5.44, "Ca": 1.81}, "method": "Learned potentials made this structure. NEP89 quenched the two films, and PET-MAD relaxed them, and then, with every mass set to 25 u, melted the middle of the stack at 5000 K, held it at 3200 K for 4.5 ps, cooled it to 1400 K in 9 ps and then to 100 K, and relaxed it. r²SCAN at 500 eV (PAW, Γ point, dipole correction) then relaxed it for up to 12 steps, towards 0.12 eV/Å. Atoms tagged 0 stayed where the potentials put them, and those tagged 2 moved as one body. The undoped stacks' and crystalline oxides' values were calculated beforehand in the DFT code, with the same PAW files. A threshold shift is the vacuum step of a blank, which is the same stack with a layer of HfO₂, less this stack's.", "check_against_measurements": "This method missed its check: for six elements, differences between mean shifts were 0.32 V off, where 0.25 was allowed and predicting no change gives 0.44. That supports a large change's direction, and not its size. The other quantities are unchecked. No measured shift was compared for Ba. No measured shift was compared for Ca.", "limits": "There is no silicon channel, gate metal or fixed charge, and the layer was put at the interface by hand. The potentials have no explicit long-range electrostatics. PET-MAD's energies favour large dipoles more than r²SCAN's do, so it probably exaggerates differences between layers. The slab's free faces can set its gap. The melt's height is fixed by an assumed volume for each oxide, which the added thickness mostly repeats.", "note": "This is one small glass. Its step scatters from glass to glass by 0.6 to 1.2 V, depending on the layer, so only the mean of many is a prediction. A state's shares are as the DFT code divides it among the atoms, and another division would give other shares.", "zero_of_the_shifts": "The blank only adds HfO₂ to HfO₂, which should shift nothing, yet its vacuum step lies 0.26 ± 0.05 V from that of the stack with no layer, for an unknown cause. So the zero of these shifts is unsure by about that much, and those from the blank were mostly more negative than the measured ones.", "threshold_shift_of_all_cells_V": {"mean": -1.33, "standard_error": 0.085, "cells": 128, "mean_from_the_stack_with_no_layer": -1.065}, "r2SCAN": {"vacuum_step_hafnia_less_silica_eV": -0.582, "slab_gap_eV": 4.223, "highest_filled_state_shares": {"O": 0.94, "Si": 0.0, "Hf": 0.04, "Ba": 0.01, "Ca": 0.0}, "lowest_empty_state_shares": {"O": 0.59, "Si": 0.12, "Hf": 0.12, "Ba": 0.15, "Ca": 0.01}, "threshold_shift_V": -0.841, "largest_force_left_eV_per_angstrom": 0.255, "dopants": {"Ba": {"effective_coordination_number": 5.59, "oxygen_bond_angstrom": 2.703, "share_of_its_oxygens_on_Si": 0.52, "share_of_its_oxygens_on_Hf": 0.59}, "Ca": {"effective_coordination_number": 4.86, "oxygen_bond_angstrom": 2.337, "share_of_its_oxygens_on_Si": 0.56, "share_of_its_oxygens_on_Hf": 0.56}}, "Si_O_Si_bridges": 42, "oxygens_on_one_Si": 12, "O_O_bonds": 0}, "structure_from_the_learned_potentials": {"cell_angstrom": [10.5, 10.5, 29.0], "elements": "O O Si O O O O O O Si Si O Si Si Si O O O Si O O O Si O O O Si Si O O Si O O O Si O Si O O Si O O O O O Si O Si O Si Si O O Si Si Si O O O O O Si O O O O Si Si O O O O Hf Hf O Hf O O Hf O Hf O O Hf Hf O Hf O Hf O O O O O O Hf O O O O O Hf O Hf O O Hf Hf O O Hf O O O O O O O O O Hf O O O O Hf O O Hf Hf Hf O O Hf O Hf Hf O O O O O Hf O O Ba Ba Ba Ca Ba O O O Ba O Ba Ca O O O", "tags": "1000010001111101010001000001111010010001110111011001110010010001001010101112121211112221212222111111221111212121222121221211221211112222222211221111111111111111", "positions_angstrom": [[5.165, 4.232, 9.995], [2.27, 1.735, 8.2], [4.449, 5.534, 6.002], [8.019, 7.15, 5.01], [8.524, 3.012, 6.234], [0.089, 5.197, 10.37], [5.318, 6.712, 5.261], [0.569, 9.319, 8.45], [6.514, 10.289, 7.5], [3.002, 0.769, 9.364], [2.028, 7.046, 14.906], [5.759, 8.502, 9.421], [1.625, 2.201, 11.351], [9.123, 2.346, 15.388], [6.81, 8.898, 8.317], [6.277, 1.802, 12.183], [5.598, 1.404, 5.637], [8.331, 9.091, 8.973], [6.651, 0.181, 5.902], [6.735, 7.722, 7.207], [9.37, 0.597, 7.653], [4.175, 0.915, 12.836], [8.494, 4.187, 7.347], [1.124, 5.967, 8.125], [9.398, 8.479, 6.7], [2.342, 7.92, 6.978], [1.857, 1.486, 6.612], [9.927, 3.723, 9.964], [6.048, 9.913, 11.509], [3.116, 7.111, 16.174], [5.338, 1.862, 13.683], [7.057, 4.287, 8.047], [3.878, 5.562, 11.835], [2.818, 5.676, 5.908], [5.484, 4.293, 8.392], [3.033, 3.081, 11.408], [4.62, 2.615, 6.134], [8.17, 0.663, 5.465], [8.886, 5.684, 6.93], [5.704, 8.37, 11.043], [10.082, 3.63, 15.1], [7.846, 3.239, 15.998], [1.88, 10.378, 6.38], [6.618, 7.277, 11.664], [0.646, 2.69, 10.135], [1.436, 5.825, 9.706], [4.791, 5.529, 7.597], [3.147, 7.048, 11.896], [4.103, 8.209, 11.355], [1.972, 9.331, 7.613], [1.638, 6.504, 6.658], [8.758, 3.469, 11.007], [0.775, 2.316, 12.671], [3.703, 4.372, 10.741], [9.27, 1.555, 6.33], [6.573, 7.714, 5.588], [1.876, 6.951, 10.824], [0.367, 1.914, 6.053], [4.869, 4.063, 5.402], [4.484, 1.06, 10.05], [4.868, 2.918, 7.736], [9.285, 6.987, 6.048], [3.149, 9.836, 8.605], [5.176, 3.435, 13.811], [9.59, 3.572, 8.375], [6.321, 9.27, 5.115], [5.15, 0.766, 11.516], [9.541, 9.507, 7.956], [2.054, 0.748, 10.698], [3.066, 2.214, 5.815], [2.696, 4.828, 9.587], [0.346, 6.641, 5.657], [4.807, 4.445, 19.911], [8.051, 4.222, 19.884], [1.221, 7.982, 18.249], [3.068, 0.622, 22.453], [6.556, 0.268, 20.284], [8.317, 9.714, 21.974], [4.854, 9.584, 19.755], [6.566, 7.309, 23.988], [10.077, 1.296, 18.531], [4.857, 8.156, 18.032], [10.113, 5.337, 20.2], [8.427, 5.259, 15.852], [10.067, 5.87, 22.464], [3.063, 4.495, 23.938], [8.321, 3.205, 23.561], [8.565, 10.454, 18.188], [4.819, 8.456, 23.559], [3.118, 8.361, 19.906], [1.319, 6.986, 22.172], [4.816, 1.74, 22.168], [4.818, 6.988, 22.17], [3.065, 9.746, 23.921], [9.931, 6.342, 16.576], [8.246, 9.36, 19.838], [3.032, 0.37, 20.36], [10.147, 0.316, 20.34], [1.39, 0.186, 18.252], [10.035, 8.242, 20.088], [10.066, 7.308, 23.987], [3.068, 5.869, 22.465], [4.714, 5.573, 18.252], [1.501, 4.352, 19.884], [4.431, 0.327, 18.156], [8.839, 2.655, 19.126], [6.567, 5.872, 22.462], [2.878, 1.608, 18.567], [10.071, 2.055, 23.981], [3.26, 3.146, 19.866], [8.318, 8.459, 23.559], [3.167, 2.646, 16.906], [8.322, 4.464, 21.982], [1.322, 1.739, 22.162], [1.313, 9.711, 21.974], [6.29, 3.255, 19.476], [6.57, 9.751, 23.931], [8.352, 7.904, 18.203], [4.823, 9.712, 21.975], [10.072, 4.498, 23.939], [1.308, 9.367, 19.858], [3.068, 2.052, 23.988], [6.506, 5.704, 20.307], [8.616, 5.571, 13.958], [4.813, 4.462, 21.982], [4.817, 3.205, 23.563], [9.964, 1.52, 16.524], [6.568, 4.498, 23.933], [3.082, 7.026, 18.344], [6.537, 6.864, 18.336], [10.054, 6.732, 18.555], [3.044, 5.714, 20.316], [8.316, 6.988, 22.17], [10.069, 0.62, 22.455], [6.567, 2.058, 23.984], [1.318, 8.455, 23.559], [6.567, 0.623, 22.456], [3.07, 7.306, 23.99], [10.067, 9.749, 23.93], [8.319, 1.739, 22.168], [1.534, 5.458, 18.226], [1.022, 2.793, 18.712], [1.32, 3.204, 23.56], [1.318, 4.46, 21.979], [8.721, 1.264, 14.284], [3.69, 9.872, 15.701], [9.509, 9.16, 15.932], [8.866, 1.006, 11.88], [0.092, 4.6, 13.229], [6.879, 4.888, 12.23], [6.513, 8.293, 19.891], [1.119, 8.355, 15.032], [2.855, 7.349, 13.444], [6.618, 1.576, 17.574], [1.632, 5.481, 14.746], [4.518, 4.81, 15.716], [1.262, 3.921, 16.503], [6.741, 6.282, 16.327], [5.592, 1.023, 15.015], [8.22, 5.367, 18.307]]}, "structure_after_r2SCAN": {"cell_angstrom": [10.5, 10.5, 29.0], "elements": "O O Si O O O O O O Si Si O Si Si Si O O O Si O O O Si O O O Si Si O O Si O O O Si O Si O O Si O O O O O Si O Si O Si Si O O Si Si Si O O O O O Si O O O O Si Si O O O O Hf Hf O Hf O O Hf O Hf O O Hf Hf O Hf O Hf O O O O O O Hf O O O O O Hf O Hf O O Hf Hf O O Hf O O O O O O O O O Hf O O O O Hf O O Hf Hf Hf O O Hf O Hf Hf O O O O O Hf O O Ba Ba Ba Ca Ba O O O Ba O Ba Ca O O O", "tags": "1000010001111101010001000001111010010001110111011001110010010001001010101112121211112221212222111111221111212121222121221211221211112222222211221111111111111111", "positions_angstrom": [[5.126, 4.215, 9.98], [2.27, 1.735, 8.2], [4.449, 5.534, 6.002], [8.019, 7.15, 5.01], [8.524, 3.012, 6.234], [0.06, 5.216, 10.338], [5.318, 6.712, 5.261], [0.569, 9.319, 8.45], [6.514, 10.289, 7.5], [2.98, 0.761, 9.363], [1.761, 7.099, 14.675], [5.746, 8.478, 9.393], [1.6, 2.171, 11.38], [8.532, 2.868, 15.326], [6.81, 8.898, 8.317], [6.18, 1.777, 12.09], [5.598, 1.404, 5.637], [8.329, 9.093, 8.966], [6.651, 0.181, 5.902], [6.735, 7.722, 7.207], [9.37, 0.597, 7.653], [4.126, 0.774, 12.767], [8.494, 4.187, 7.347], [1.124, 5.967, 8.125], [9.398, 8.479, 6.7], [2.342, 7.92, 6.978], [1.857, 1.486, 6.612], [9.921, 3.743, 9.96], [6.063, 9.861, 11.468], [2.684, 6.992, 16.06], [5.243, 1.802, 13.58], [7.057, 4.287, 8.047], [3.844, 5.549, 11.807], [2.818, 5.676, 5.908], [5.484, 4.293, 8.392], [3.01, 3.042, 11.394], [4.62, 2.615, 6.134], [8.17, 0.663, 5.465], [8.886, 5.684, 6.93], [5.7, 8.312, 11.013], [9.65, 4.044, 15.525], [7.197, 3.683, 15.864], [1.88, 10.378, 6.38], [6.587, 7.199, 11.622], [0.612, 2.69, 10.18], [1.42, 5.823, 9.702], [4.791, 5.529, 7.597], [3.129, 7.042, 11.85], [4.1, 8.195, 11.322], [1.972, 9.331, 7.613], [1.638, 6.504, 6.658], [8.728, 3.494, 10.975], [0.754, 2.235, 12.708], [3.662, 4.343, 10.736], [9.27, 1.555, 6.33], [6.573, 7.714, 5.588], [1.878, 6.971, 10.769], [0.367, 1.914, 6.053], [4.869, 4.063, 5.402], [4.476, 1.028, 10.005], [4.868, 2.918, 7.736], [9.285, 6.987, 6.048], [3.149, 9.836, 8.605], [4.922, 3.338, 13.703], [9.59, 3.572, 8.375], [6.321, 9.27, 5.115], [5.117, 0.678, 11.46], [9.541, 9.507, 7.956], [2.029, 0.736, 10.685], [3.066, 2.214, 5.815], [2.652, 4.793, 9.586], [0.346, 6.641, 5.657], [4.375, 4.575, 19.702], [7.641, 4.414, 19.672], [0.813, 8.216, 18.059], [2.625, 0.79, 22.241], [6.106, 0.453, 20.064], [7.875, 9.882, 21.762], [4.394, 9.771, 19.551], [6.124, 7.477, 23.776], [9.63, 1.493, 18.26], [4.394, 8.323, 17.831], [9.667, 5.499, 20.041], [8.088, 5.656, 15.78], [9.625, 6.038, 22.252], [2.621, 4.664, 23.726], [7.878, 3.373, 23.349], [8.179, 10.577, 18.043], [4.376, 8.625, 23.347], [2.683, 8.534, 19.744], [0.876, 7.154, 21.96], [4.374, 1.909, 21.956], [4.375, 7.156, 21.958], [2.623, 9.914, 23.709], [9.56, 6.807, 16.439], [7.799, 9.526, 19.671], [2.565, 0.559, 20.11], [9.76, 0.55, 20.097], [0.922, 0.396, 17.939], [9.645, 8.441, 19.938], [9.623, 7.476, 23.775], [2.625, 6.037, 22.253], [4.301, 5.742, 18.074], [1.048, 4.471, 19.685], [3.992, 0.468, 17.911], [8.468, 2.836, 18.999], [6.124, 6.04, 22.25], [2.466, 1.785, 18.284], [9.629, 2.224, 23.769], [2.811, 3.295, 19.646], [7.875, 8.628, 23.347], [2.945, 2.937, 16.759], [7.88, 4.632, 21.77], [0.879, 1.908, 21.95], [0.87, 9.88, 21.762], [5.884, 3.447, 19.23], [6.127, 9.92, 23.719], [7.905, 8.061, 18.158], [4.38, 9.881, 21.763], [9.63, 4.666, 23.727], [0.891, 9.607, 19.636], [2.625, 2.22, 23.776], [6.075, 5.87, 20.096], [8.328, 5.754, 13.876], [4.37, 4.63, 21.77], [4.374, 3.373, 23.351], [9.002, 1.622, 16.25], [6.125, 4.667, 23.721], [2.638, 7.164, 18.226], [6.085, 7.065, 18.206], [9.643, 6.951, 18.466], [2.6, 5.854, 20.099], [7.874, 7.157, 21.958], [9.627, 0.789, 22.243], [6.125, 2.227, 23.772], [0.875, 8.624, 23.347], [6.125, 0.791, 22.244], [2.627, 7.474, 23.778], [9.624, 9.918, 23.718], [7.876, 1.908, 21.956], [1.031, 5.685, 18.117], [0.611, 2.986, 18.375], [0.878, 3.373, 23.348], [0.875, 4.629, 21.767], [8.433, 2.504, 13.772], [3.645, 9.706, 15.442], [9.481, 9.311, 15.901], [8.803, 1.082, 11.84], [-0.379, 4.399, 13.274], [6.758, 4.758, 12.228], [6.023, 8.48, 19.729], [0.991, 8.494, 14.72], [2.868, 7.349, 13.405], [6.237, 1.685, 17.413], [1.206, 5.614, 14.386], [4.45, 4.908, 15.531], [1.148, 4.329, 16.326], [6.355, 6.662, 16.183], [5.635, 0.952, 14.869], [7.869, 5.554, 18.09]]}, "run_times": ["melt and quench of 2 cells with the learned potential PET-MAD, 64 runs (160 atoms): 2,040 to 4,809 s each on 4 vCPUs (AMD EPYC, Intel Xeon).", "r²SCAN relaxation, 128 runs (160 atoms): 93 to 1,182 s each on 16 vCPUs (AMD EPYC, Intel Xeon).", "HSE06 single point, 4 runs (160 atoms): 399 to 710 s each on 16 vCPUs (AMD EPYC, Intel Xeon)."]}